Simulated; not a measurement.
{"material": "amorphous La₀.₆Ta₀.₄O₁.₃₈N₀.₃₅ on GaN", "family": "amorphous insulators on GaN and silicon carbide", "design": {"channel": "GaN", "host": "La", "guest": "Ta", "share": 0.4, "nitrogen": 0.2}, "what": "one cell of amorphous La₀.₆Ta₀.₄O₁.₃₈N₀.₃₅", "formula": "La21Ta14N13O47", "method": "Quenched from the melt with the learned potential PET-MAD, which also gave the vibrations, and relaxed with its cell in r²SCAN (our DFT code). The gap with vibrations is from one snapshot, so its difference from the gap at rest is noisy. A gap is at Γ. It passes over one filled level for every 20 anions, and up to as many empty ones that are spread over fewer than ten atoms. The optical permittivity is from r²SCAN in VASP.", "check_against_measurements": {"summary": "Barriers for holes were compared with 18 photoemission values from three groups, mostly of simple oxides on GaN. A change of insulator within one group's values was 0.63 eV off, against 1.03 eV for predicting no change, but among the metal oxides alone it was hardly better than predicting no change. Barriers for electrons failed the same check (1.6 eV off, no better than no change), and oxynitrides, the interface's own dipole and the other properties are unchecked.", "properties": {"barrier for holes": {"bar": "missed, with an error in a change of 0.63 eV, where 0.5 was allowed and predicting no change gives 1.03", "least_change_taken_as_resolved": "0.65 eV"}}, "failed": {"barrier for electrons": "an error in a change of 1.63 eV, against a bar of 0.50 and 1.60 for predicting no change"}}, "known_limit": "Against 12 measured cases on GaN and SiC, ten of this method's conduction edges were within about 0.8 eV, as often high as low. MgO's was about 3 eV too low, and that of an oxide of Al and Ti 1.5 eV too high. So a change in the barrier for electrons between insulators was no better than predicting none.", "caveats": ["By our own rule, a cell is partly crystallised if its cations' strongest Bragg peak is over half a perfect crystal's. Glassy ones have 0.15 to 0.4 of it, and some lie between.", "The hybrid's gaps of these glasses can miss those of real films by about 2 eV either way. Silica's is 9.9 eV against a measured 8.9 (Afanas'ev and Stesmans, 2000), and MgO's barriers on GaN are 2.3 eV for holes and 0.1 for electrons, against a measured 1.2 and 2.8 (Supardan and colleagues, 2019)."], "quench_ps": 13.8, "partly_crystallised": false, "density_g_cm3": 6.777, "optical_permittivity_zz": 4.469, "gap_ev": {"r2scan": 3.186, "hse06": 4.009, "dielectric_dependent_pbe0": 4.554, "dielectric_dependent_pbe0_with_vibrations": 4.434}, "cations": {"La": {"anions_around": 6.571, "median_bond_angstrom": 2.487}, "Ta": {"anions_around": 5.214, "median_bond_angstrom": 1.972}}, "largest_force_left_ev_angstrom": 0.045, "structure_from_learned_potential": {"lattice_angstrom": [[11.664, 0.0, 0.0], [0.0, 11.664, 0.0], [0.0, 0.0, 11.664]], "sites_fractional": [["O", 0.8696, 0.0072, 0.3135], ["O", 0.1049, 0.5962, 0.332], ["O", 0.762, 0.8328, 0.85], ["La", 0.1918, 0.4436, 0.6554], ["La", 0.7703, 0.3741, 0.1949], ["N", 0.2763, 0.2907, 0.8013], ["Ta", 0.0771, 0.1939, 0.5615], ["O", 0.815, 0.3317, 0.7341], ["La", 0.0293, 0.1755, 0.2619], ["Ta", 0.8267, 0.1683, 0.7325], ["La", 0.155, 0.5193, 0.056], ["La", 0.6921, 0.6524, 0.3156], ["O", 0.5306, 0.7148, 0.9676], ["O", 0.2318, 0.2502, 0.5377], ["La", 0.6901, 0.0344, 0.1487], ["Ta", 0.3677, 0.4206, 0.8613], ["Ta", 0.0207, 0.4542, 0.3261], ["N", 0.677, 0.1391, 0.6903], ["O", 0.2944, 0.8956, 0.0874], ["O", 0.8912, 0.9396, 0.0787], ["N", 0.2945, 0.3548, 0.0237], ["Ta", 0.9371, 0.2466, 0.0031], ["La", 0.4406, 0.7818, 0.1304], ["O", 0.0362, 0.3336, 0.6415], ["O", 0.8593, 0.1943, 0.1458], ["La", 0.4543, 0.4149, 0.1627], ["O", 0.952, 0.7856, 0.6736], ["O", 0.2084, 0.8388, 0.8117], ["O", 0.8313, 0.3714, 0.9983], ["N", 0.0587, 0.3487, 0.9263], ["N", 0.4631, 0.2323, 0.4707], ["La", 0.0018, 0.6741, 0.4981], ["La", 0.3103, 0.6245, 0.3622], ["Ta", 0.5288, 0.5499, 0.5998], ["Ta", 0.8469, 0.9549, 0.9071], ["O", 0.2864, 0.846, 0.3755], ["La", 0.5191, 0.8554, 0.4794], ["O", 0.1511, 0.6607, 0.6705], ["N", 0.0582, 0.8443, 0.2374], ["Ta", 0.5954, 0.5889, 0.894], ["Ta", 0.0663, 0.7579, 0.7867], ["La", 0.8252, 0.3807, 0.5332], ["La", 0.2833, 0.0335, 0.7548], ["O", 0.0628, 0.8639, 0.484], ["O", 0.5041, 0.7333, 0.3202], ["O", 0.6355, 0.6472, 0.5137], ["O", 0.854, 0.9947, 0.7364], ["O", 0.6229, 0.4185, 0.5819], ["O", 0.7411, 0.8143, 0.1981], ["N", 0.4133, 0.4541, 0.7006], ["N", 0.867, 0.5007, 0.3534], ["N", 0.887, 0.1367, 0.8949], ["O", 0.6868, 0.8786, 0.5897], ["Ta", 0.89, 0.8665, 0.2458], ["La", 0.5172, 0.2583, 0.6706], ["O", 0.4299, 0.4505, 0.3636], ["O", 0.0024, 0.8793, 0.8883], ["Ta", 0.5878, 0.1898, 0.3666], ["O", 0.6983, 0.0156, 0.9536], ["N", 0.0223, 0.3953, 0.1787], ["N", 0.5536, 0.2201, 0.21], ["O", 0.2337, 0.4572, 0.4648], ["O", 0.427, 0.8817, 0.6677], ["O", 0.2536, 0.0911, 0.9499], ["O", 0.0782, 0.0768, 0.4367], ["O", 0.6077, 0.0303, 0.3747], ["O", 0.4574, 0.1013, 0.7722], ["O", 0.2766, 0.5507, 0.8769], ["O", 0.8989, 0.1633, 0.577], ["O", 0.1878, 0.0417, 0.2438], ["O", 0.8885, 0.5567, 0.6258], ["O", 0.2948, 0.2703, 0.2749], ["O", 0.4028, 0.6487, 0.5477], ["O", 0.5091, 0.9679, 0.1424], ["La", 0.1171, 0.9471, 0.0476], ["La", 0.8755, 0.9581, 0.5366], ["O", 0.0438, 0.6379, 0.8895], ["O", 0.8621, 0.7785, 0.3876], ["N", 0.7503, 0.5935, 0.8763], ["La", 0.7582, 0.7054, 0.6887], ["O", 0.3191, 0.5801, 0.1614], ["La", 0.3633, 0.0877, 0.1422], ["La", 0.3503, 0.7142, 0.7376], ["Ta", 0.3339, 0.325, 0.4164], ["La", 0.6029, 0.9666, 0.7674], ["N", 0.5597, 0.6347, 0.7381], ["O", 0.7272, 0.2724, 0.3825], ["O", 0.0201, 0.3116, 0.415], ["O", 0.0794, 0.1646, 0.0624], ["La", 0.9062, 0.4761, 0.8338], ["O", 0.628, 0.51, 0.1878], ["O", 0.517, 0.4425, 0.9393], ["Ta", 0.1951, 0.2532, 0.9441], ["Ta", 0.1472, 0.9212, 0.3553], ["O", 0.1076, 0.0944, 0.6787]]}, "structure_after_r2scan": {"lattice_angstrom": [[11.594, -0.29, -0.277], [-0.29, 11.9, 0.227], [-0.277, 0.227, 11.356]], "sites_fractional": [["O", 0.8351, 0.9814, 0.3132], ["O", 0.111, 0.597, 0.2421], ["O", 0.7513, 0.8368, 0.8466], ["La", 0.1344, 0.4508, 0.6565], ["La", 0.7735, 0.3673, 0.1956], ["N", 0.2506, 0.2783, 0.7898], ["Ta", 0.0744, 0.1849, 0.56], ["O", 0.7985, 0.3255, 0.7429], ["La", 0.1162, 0.2228, 0.2688], ["Ta", 0.855, 0.172, 0.7207], ["La", 0.1548, 0.5178, 0.0588], ["La", 0.689, 0.639, 0.3145], ["O", 0.4903, 0.6834, 0.9411], ["O", 0.2176, 0.278, 0.5452], ["La", 0.7069, 0.0442, 0.1477], ["Ta", 0.3604, 0.3978, 0.8208], ["Ta", 0.0261, 0.4719, 0.3222], ["N", 0.7018, 0.1403, 0.6625], ["O", 0.2971, 0.8826, 0.0982], ["O", 0.8905, 0.9376, 0.082], ["N", 0.3027, 0.3511, 0.0147], ["Ta", 0.9384, 0.2434, 0.013], ["La", 0.453, 0.7772, 0.1101], ["O", 0.004, 0.2879, 0.6689], ["O", 0.858, 0.1907, 0.153], ["La", 0.4387, 0.4103, 0.1842], ["O", 0.9415, 0.7736, 0.6816], ["O", 0.2129, 0.8432, 0.8274], ["O", 0.825, 0.3579, 0.9973], ["N", 0.0568, 0.3524, 0.9312], ["N", 0.4743, 0.2335, 0.4886], ["La", 0.0148, 0.6861, 0.5091], ["La", 0.2938, 0.6412, 0.348], ["Ta", 0.5141, 0.5487, 0.5702], ["Ta", 0.8484, 0.9541, 0.9058], ["O", 0.2791, 0.8459, 0.4002], ["La", 0.5057, 0.8472, 0.4739], ["O", 0.1483, 0.6791, 0.6806], ["N", 0.0561, 0.8586, 0.253], ["Ta", 0.5805, 0.5669, 0.8895], ["Ta", 0.0685, 0.7615, 0.7992], ["La", 0.8356, 0.3782, 0.5254], ["La", 0.3013, 0.0446, 0.7644], ["O", 0.0608, 0.8825, 0.4992], ["O", 0.4949, 0.7348, 0.3077], ["O", 0.6231, 0.6637, 0.5084], ["O", 0.863, 0.9999, 0.7364], ["O", 0.64, 0.4459, 0.5688], ["O", 0.7484, 0.778, 0.1819], ["N", 0.4006, 0.4125, 0.6457], ["N", 0.8702, 0.5064, 0.3466], ["N", 0.899, 0.1368, 0.8953], ["O", 0.6802, 0.8738, 0.5947], ["Ta", 0.883, 0.8547, 0.2465], ["La", 0.5885, 0.284, 0.7074], ["O", 0.435, 0.4831, 0.4164], ["O", 0.9994, 0.8739, 0.8974], ["Ta", 0.5842, 0.1821, 0.3773], ["O", 0.7063, 0.0178, 0.948], ["N", 0.0199, 0.3879, 0.1826], ["N", 0.5395, 0.2173, 0.2189], ["O", 0.1414, 0.5333, 0.4648], ["O", 0.4277, 0.8949, 0.6786], ["O", 0.2542, 0.0935, 0.9587], ["O", 0.0884, 0.0894, 0.4258], ["O", 0.5858, 0.0248, 0.3807], ["O", 0.4798, 0.1262, 0.7827], ["O", 0.2736, 0.5237, 0.8228], ["O", 0.905, 0.1438, 0.5535], ["O", 0.2202, 0.0478, 0.2537], ["O", 0.9394, 0.5259, 0.6358], ["O", 0.291, 0.331, 0.3197], ["O", 0.3929, 0.6645, 0.5462], ["O", 0.5272, 0.962, 0.115], ["La", 0.1194, 0.9491, 0.0592], ["La", 0.8631, 0.9503, 0.5318], ["O", 0.0493, 0.6362, 0.9022], ["O", 0.858, 0.7677, 0.3951], ["N", 0.7375, 0.5901, 0.8783], ["La", 0.7421, 0.706, 0.694], ["O", 0.3351, 0.5774, 0.158], ["La", 0.3859, 0.0727, 0.1336], ["La", 0.3522, 0.7195, 0.7421], ["Ta", 0.3611, 0.3394, 0.4812], ["La", 0.6092, 0.9806, 0.755], ["N", 0.5404, 0.6054, 0.7305], ["O", 0.7279, 0.2643, 0.3832], ["O", 0.0228, 0.3287, 0.4272], ["O", 0.0847, 0.1657, 0.0716], ["La", 0.8934, 0.4762, 0.8465], ["O", 0.6226, 0.4957, 0.1854], ["O", 0.5219, 0.407, 0.8923], ["Ta", 0.1897, 0.2528, 0.9459], ["Ta", 0.151, 0.9347, 0.3689], ["O", 0.1218, 0.0792, 0.6687]]}, "run_times": ["r²SCAN and HSE06 on the channel's crystal in our DFT code (4 atoms): 11 s on 16 vCPUs (Intel Xeon).", "melt, quench and vibrations of the glass with PET-MAD, 6 runs (95 atoms): 1,304 to 1,550 s each on 4 vCPUs (AMD EPYC, Intel Xeon).", "r²SCAN relaxation of the glass in our DFT code, 6 runs (95 atoms): 236 to 1,063 s each on 16 vCPUs (Intel Xeon).", "levels of the glass in our DFT code, once with HSE06 and twice with dielectric-dependent PBE0, 6 runs (95 atoms): 405 to 642 s each on 16 vCPUs (Intel Xeon).", "melt and quench of the insulator on the channel with PET-MAD, 10 runs (277 atoms): 941 to 5,891 s each on 16 vCPUs (AMD EPYC, Intel Xeon).", "r²SCAN relaxation of the stack in our DFT code, 10 runs (367 atoms): 528 to 1,351 s each on 16 vCPUs (Intel Xeon)."]}